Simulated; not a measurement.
{"formula": "La2CuAl7", "space_group": "P-4m2", "property": "electric field gradients and quadrupole couplings", "method": {"name": "r²SCAN", "program": "dft", "known_error": "In our tests on 74 crystals, 83 quadrupole couplings of various elements lay typically 10% from the measured ones, and within 25% four times in five, though small ones can be far off."}, "notes": ["The gradients are for atoms at rest. Vzz is the tensor's principal value of largest size. A coupling is the size of eQVzz/h, for the isotope's tabulated quadrupole moment Q (Stone, IAEA, INDC(NDS)-0833, 2021). A site's number counts its element's sites in the structure's order."], "caution": "Some of these results are doubtful; see the notes after them.", "structure": {"cell": {"a": 4.329, "c": 10.945}, "sites": [["La", "2g", 0, 0.5, 0.2465], ["Cu", "1a", 0, 0, 0], ["Al", "1b", 0.5, 0.5, 0], ["Al", "1c", 0.5, 0.5, 0.5], ["Al", "1d", 0, 0, 0.5], ["Al", "2g", 0, 0.5, 0.6404], ["Al", "2g", 0, 0.5, 0.8747]], "relaxed_in": "r²SCAN", "starting_structure": "a calculated one from the Alexandria database"}, "values": {"sites": {"La": {"Vzz_1e21_V_per_m2": 3.91, "asymmetry": 0.64, "isotope": "139La", "quadrupole_coupling_size_MHz": 19.5, "highest_NQR_line_MHz": 3.99}, "Cu": {"Vzz_1e21_V_per_m2": -2.8, "asymmetry": 0.0, "Vzz_axis": "along c", "isotope": "63Cu", "quadrupole_coupling_size_MHz": 14.9, "highest_NQR_line_MHz": 7.44}, "Al1": {"Vzz_1e21_V_per_m2": -1.73, "asymmetry": 0.0, "isotope": "27Al", "quadrupole_coupling_size_MHz": 6.14, "highest_NQR_line_MHz": 1.84}, "Al2": {"Vzz_1e21_V_per_m2": -1.83, "asymmetry": 0.0, "isotope": "27Al", "quadrupole_coupling_size_MHz": 6.48, "highest_NQR_line_MHz": 1.94}, "Al3": {"Vzz_1e21_V_per_m2": -1.9, "asymmetry": 0.0, "isotope": "27Al", "quadrupole_coupling_size_MHz": 6.72, "highest_NQR_line_MHz": 2.02}, "Al4": {"Vzz_1e21_V_per_m2": -0.18, "asymmetry": 0.91, "isotope": "27Al", "quadrupole_coupling_size_MHz": 0.642, "highest_NQR_line_MHz": 0.172}, "Al5": {"Vzz_1e21_V_per_m2": 0.52, "asymmetry": 0.02, "isotope": "27Al", "quadrupole_coupling_size_MHz": 1.83, "highest_NQR_line_MHz": 0.548}}}, "ground_state": {"method": "r²SCAN", "program": "dft", "energy_above_hull_meV_per_atom": 41, "magnetic_order": "none"}, "notes_on_the_results": {"notes": ["By Löwdin's projections, Cu's d orbitals hold 9.71 electrons, and dxy + dx²−y² − (dxz + dyz)/2 − dz² is 0.00, with z along the axis of Vzz. These counts move charge from anions to cations, so they compare only between sites with like neighbours, and to about 0.03 electron. A positive imbalance makes Vzz more positive, but uneven p orbitals, which aren't counted, often outweigh it.", "At La, Al1, Al2, Al3, Al4 and Al5, a coarser mesh of k-points may change the gradient by up to a quarter, or by 0.04 × 10²¹ V/m² where it is small.", "Where the asymmetry is near 1, Vzz's sign and axis say little.", "The remaining notes are on the crystal's structure and ground state.", "The crystal lies 41 meV per atom above another structure of this formula, one from the Materials Project in space group P4mm."]}, "run_times": {"this_property": ["r²SCAN single point with electric field gradients, 2 runs (10 atoms): 21 s (968 k-points) and 28 s (1,960 k-points) on 16 vCPUs (Intel Xeon).", "r²SCAN single point (10 atoms, 432 k-points): 32 s on 4 vCPUs (Intel Xeon).", "Together these used 15 vCPU-minutes."]}}